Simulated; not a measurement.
{"formula": "NaPuMoO4(SeO4)", "space_group": "I-4", "property": "band gap", "method": {"name": "HSE06, without phonons or spin–orbit coupling", "program": "dft", "known_error": "We have no test on such magnets, and in our tests on four magnetic dioxides of actinides HSE06 missed the measured gap by 0.3 eV on average."}, "notes": ["Spin–orbit coupling, which is left out, splits a partly filled f shell, and may change this gap markedly.", "The remaining notes are on the crystal's structure and ground state.", "A partly filled 5f shell has several states in r²SCAN, and a calculation can end in one that is up to 0.1 eV per atom above the lowest, with another gap and another ranking of the magnetic orders.", "r²SCAN puts the filled 5f levels of plutonium too high and the empty ones too low, so the real gap may be much wider than r²SCAN's, as it was by 1.5 to 2 eV in our tests of three dioxides.", "r²SCAN can choose the wrong magnetic order, or give one to a crystal that really has none."], "caution": "The crystal's structure or ground state is in some doubt; see the notes after the results.", "values": {"band_gap_eV": 2.67, "gap_type": "direct", "valence_top_at": "Γ", "conduction_bottom_at": "Γ", "least_direct_gap_eV": 2.67, "band_gap_with_spin_orbit_eV": null}, "structure": {"cell": {"a": 5.225, "c": 11.524}, "sites": [["Na", "2a", 0, 0, 0], ["Pu", "2c", 0, 0.5, 0.25], ["Mo", "2b", 0, 0, 0.5], ["Se", "2d", 0, 0.5, 0.75], ["O", "8g", 0.1306, 0.2515, 0.4147], ["O", "8g", 0.1423, 0.7226, 0.8289]], "relaxed_in": "r²SCAN", "starting_structure": "a calculated one from the Open Quantum Materials Database"}, "ground_state": {"method": "r²SCAN", "program": "dft", "energy_above_hull_meV_per_atom": 55, "band_gap_eV": 0.51, "band_gap_with_spin_orbit_eV": 0.35, "magnetic_order": "ferromagnetic", "kind_of_order_is_decided_in_this_method": false}, "notes_on_the_results": {"notes": ["Both edges belong to the majority spin.", "HSE06 with spin–orbit coupling isn't set up here for magnets. The change that the coupling makes in r²SCAN would leave a gap of 2.51 eV, but what it does to this partly filled shell there needn't hold in HSE06.", "The remaining notes are on the crystal's structure and ground state.", "The ground state's moments on plutonium are the spins alone, without the orbital moments that spin–orbit coupling brings. The real moments on plutonium, and their order, may be quite different, or they may vanish.", "The magnetic order is undecided, since the lowest states are too close to rank with confidence.", "A distortion to a lower symmetry shifts atoms by up to 0.02 Å, which is averaged out in the structure that is given.", "A run with spin–orbit coupling can settle in several states, so it was started both afresh and from the saved density of a run without the coupling. The start from the density gives the values with the coupling, since it ended 157 meV per Pu atom below the fresh start, which had no gap, or one under 0.05 eV. These starts can't rule out a still lower state. Each run that read the density was on the DFT code, and its time includes a repeat of the run that saved it."]}, "run_times": {"this_property": ["HSE06 single point with band energies, 2 runs (12 atoms, 45 k-points, bands at 7 k-points, spin-polarised): 3.3 to 4.4 min each on 16 vCPUs (Intel Xeon).", "PBEsol+U single point, 2 runs (12 atoms, 16 k-points, spin-polarised): 14 to 42 s each on 4 vCPUs (Intel Xeon).", "PBEsol+U search for the lowest filling of the orbitals (12 atoms, 16 k-points, spin-polarised, light settings): 2.3 min on 4 vCPUs (Intel Xeon).", "Together these used 2.3 vCPU-hours."]}}